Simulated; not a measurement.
{"formula": "Li12Mg3Si4", "space_group": "I-43d", "property": "optical response and colour of a metal", "method": {"name": "r²SCAN", "program": "dft", "known_error": "In our tests on 21 metals, its reflectance near 633 nm missed the measured one by 4 percentage points in the median, but by 19 to 28 in copper, TiN and AuAl₂, and in an earlier test by 38 in VN."}, "notes": ["The spectrum is that of independent particles, without local fields or spin–orbit coupling. The free electrons' damping isn't calculated, but taken as 0.1 eV. The transitions between bands are smeared by 0.1 eV, and their lifetimes, which would smooth peaks and dips, are left out.", "A reflectance is a flat surface's at normal incidence, and the colour is that of its mirror reflection in daylight. They and ε are means over polarisations. The film is free-standing and has that mean ε, and the sunlight is AM1.5G. The sphere is far smaller than the wavelength, and a value for a range is a mean over photon energy.", "The lowest plasmon is taken as the first energy at which ε₁ rises through zero with an ε₂ under 2, or under 5 if that zero is sharp. The strongest peak of energy loss can lie far higher. Over 8 eV ε₁ often grazes zero, so the plasmon can be many eV wide, and another zero could have counted. Its energy hasn't been tested against measurement."], "structure": {"cell": {"a": 10.675}, "sites": [["Li", "48e", 0.0371, 0.3799, 0.1499], ["Mg", "12a", 0.375, 0, 0.25], ["Si", "16c", 0.2036, 0.2036, 0.2036]], "relaxed_in": "r²SCAN", "starting_structure": "a measured one from the Crystallography Open Database"}, "values": {"unscreened_plasma_energy_of_free_electrons_eV": 1.43, "lowest_plasmon_eV": 12.85, "interband_onset_eV": null, "reflectance_percent": {"450 nm": 48, "550 nm": 52, "633 nm": 52, "650 nm": 50}, "permittivity_at_633_nm": {"ε1": 13, "ε2": 24}, "interband_ε2": {"0.5 eV": 13, "0.75 eV": 26, "1 eV": 31, "1.25 eV": 11, "1.5 eV": 9.9, "2 eV": 25, "3 eV": 15, "5 eV": 5.3}, "colour_CIELAB": {"L*": 77, "a*": 0, "b*": 4, "C*": 4}, "sunlight_absorbed_by_an_opaque_piece_percent": 52, "daylight_through_a_10_nm_film_percent": 21, "absorption_of_a_small_sphere_in_water_um2_per_um3": {"400 to 700 nm": 13, "700 to 1350 nm": 5.0}, "mean_interband_ε2_from_800_to_2500_nm": 20}, "ground_state": {"method": "r²SCAN", "program": "dft", "energy_above_hull_meV_per_atom": 18, "magnetic_order": "none"}, "notes_on_the_results": {"notes": ["The mean ε₁ first rises through zero at 0.24 eV, but with an ε₂ of 22 that is too damped to count as a plasmon. The lowest zero that is sharp, or has little loss, is the plasmon at 12.85 eV.", "Up to 8 eV, the mean ε₂ of the transitions between bands has local peaks of 30 at 1.0 eV and 25 at 2.0 eV. It is already over 1 at 0.3 eV, the lowest energy that is looked at, so no onset is given. A clear window, in which it stays under 1 just above the plasmon, is looked for only where the plasmon lies under 5 eV.", "Between 0.5 and 5 eV, a small sphere of it in water absorbs with its most prominent peak at 1.25 eV, where its cross-section for each volume is 10 μm² per μm³ and ε is 1.2 + 11i. By 5 eV that cross-section has risen further, to 91. The sphere's plasmon needs ε₁ near −3.5 and a small ε₂."]}, "run_times": {"this_property": ["r²SCAN single point with independent-particle optics (38 atoms, 5×5×5 k-mesh, 181 empty bands): 5.8 min on 16 vCPUs (AMD EPYC)."]}}